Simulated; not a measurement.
{"formula": "CaLa2Se4", "space_group": "Cmcm", "property": "relaxed structure and formation energy", "method": {"name": "r²SCAN+rVV10", "program": "dft"}, "notes": ["A learned potential took the relaxation's first steps, and DFT finished it. No distortion of lower symmetry was looked for, except any that an order of spins or orbitals brings, so the crystal may be unstable against one.", "The hull is built from a list of measured and predicted phases of these elements, in the same method. Most of those were relaxed by a learned potential and then loosely by DFT, which in a few left the potential's cell as it was.", "A label such as Se1 counts that element's sites, in the structure's order.", "The formation energy is relative to fcc Ca, double hcp La and trigonal Se.", "The gap in r²SCAN+rVV10 is typically 20 to 30% too narrow, by our tests."], "structure": {"cell": {"a": 4.211, "b": 14.071, "c": 14.222}, "sites": [["Ca", "4c", 0, 0.1158, 0.25], ["La", "8f", 0, 0.3663, 0.0742], ["Se", "4a", 0, 0, 0], ["Se", "4c", 0, 0.4736, 0.25], ["Se", "8f", 0, 0.2759, 0.6218]], "relaxed_in": "r²SCAN+rVV10", "before_relaxation": {"source": "a calculated one from the Alexandria database", "space_group": "Cmcm", "cell": {"a": 4.241, "b": 14.152, "c": 14.33}, "sites": [["Ca", "4c", 0, 0.1152, 0.25], ["La", "8f", 0, 0.3665, 0.0739], ["Se", "4a", 0, 0, 0], ["Se", "4c", 0, 0.4735, 0.25], ["Se", "8f", 0, 0.2747, 0.621]]}}, "values": {"formation_energy_eV_per_atom": -2.237, "energy_above_hull_meV_per_atom": 113, "cohesive_energy_eV_per_atom": 5.31, "band_gap_eV": 1.57, "gap_is_direct": false, "least_direct_gap_eV": 1.65, "density_g_per_cm3": 5.0, "volume_Å3_per_atom": 30.09, "magnetic_order": "none", "dimensions_of_bonding": 3, "is_polar": false, "nearest_neighbours_Å": {"Ca–Se": 2.9, "La–Se": 2.92}, "neighbours": {"Ca": "6 Se (2 at 2.90 and 4 at 3.18 Å) [CaSe₆ trigonal prism]", "La": "6 Se at 2.92 to 3.06 Å [LaSe₆ octahedron, angles 86 to 99°]", "Se1": "4 La at 3.01 Å", "Se2": "2 Ca at 2.90 Å and 2 La at 2.92 Å", "Se3": "3 La (2 at 2.98 and 1 at 3.06 Å) and 2 Ca at 3.18 Å"}, "lowest_mixture_of_other_formulas": [{"formula": "La2Se3", "space_group": "Pnma", "share_of_atoms": 0.714, "formation_energy_eV_per_atom": -2.356, "structure_is_by_analogy": true}, {"formula": "CaSe", "space_group": "Fm-3m", "share_of_atoms": 0.286, "formation_energy_eV_per_atom": -2.337, "structure_is_from": "the Materials Project"}], "energy_above_that_mixture_meV_per_atom": 113}, "notes_on_the_results": {"notes": ["Through its 6 Se, Ca shares faces with 2 Ca, edges with 2 La, and corners with 12 La. Through its 6 Se, La shares edges with 1 Ca and 5 La, and corners with 6 Ca and 3 La (La–Se–La 118 to 180°).", "Another structure of this formula, one built by analogy with a form of SrLa₂Se₄, in space group I-42d, lies 108 meV per atom below the crystal. That structure has a formation energy of −2.345 eV per atom and 26.1 Å³ per atom, and is listed with 14 atoms in its primitive cell. On its own mesh of k-points, that structure's gap is 2.2 eV in r²SCAN+rVV10.", "No moments survive from a start with parallel spins.", "The band gap is indirect, from Γ to the zone-boundary point k = (0, 1, 0). The least direct gap lies at the zone-boundary point k = (0, 1, 0). Here k is in the reciprocal axes of the conventional cell."], "on_the_method": {"known_error": "On compounds with a large volume per atom in our tests, it missed measured formation enthalpies by 0.06 eV per atom and volumes by 1.7% on average. Its competing phases and elements may have used any of our builds. Put on one zero, their energies agreed within 0.13 meV per atom in nine of ten, but about one magnetic run in fifty ended in another state."}}, "run_times": {"relaxation_and_ground_state": ["The learned potential PET-MAD, first guess at the structure, which DFT may not use (14 atoms): 14 s on 4 vCPUs (Intel Xeon).", "r²SCAN+rVV10 single point, 2 runs (14 atoms): 21 s (96 k-points) and 22 s (24 k-points, spin-polarised) on 4 vCPUs (Intel Xeon).", "r²SCAN+rVV10 relaxation (14 atoms, 24 k-points, 4 steps): 10 s on 16 vCPUs (Intel Xeon).", "r²SCAN+rVV10 single point with band energies (14 atoms, 24 k-points, bands at 60 k-points): 21 s on 16 vCPUs (Intel Xeon).", "r²SCAN+rVV10 single point with band energies (14 atoms, 24 k-points, bands at 11 k-points): 19 s on 4 vCPUs (Intel Xeon).", "Together these used 13 vCPU-minutes."]}}